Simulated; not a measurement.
{"reaction": "SiF3(NCO) → SiF3 + NCO", "what": "Loss of NCO from trifluoro(isocyanato)silane as a radical, in the gas", "ligands": {"NCO": "isocyanato"}, "about": "Each species is calculated as one uncharged molecule in vacuum, in its lowest form found, whatever its form in a real solid, liquid or vapour. Molecules are chosen to fill series, and some have never been made.", "series": ["Loss of X from SiF3X as a radical, in the gas", "Loss of NCO from Si(NCO)Z3 as a radical, in the gas"], "method": {"program": "The DFT code, in Gaussian basis sets, with all electrons and scalar relativity (X2C).", "structures": "Shapes, conformers and spins were searched with the learned potential OrbMol-v2. The lowest few of each spin were then relaxed in PBE0-D3(BJ), which also gave the harmonic vibrations. That used x2c-TZVPPall on C and H, and the energies' basis on other atoms.", "energies": "Single points on those structures, each with a search for lower electronic states, in x2c-TZVPPall (quadruple zeta from K on) with added diffuse functions, and with no counterpoise correction. Open shells are unrestricted, and so is a singlet where that lowers it. Each species has the spin that is lowest in ωB97M-V, which is the main method. ωB97M(2) is a double hybrid.", "CCSD(T)": "On restricted Hartree–Fock orbitals, in x2c-TZVPPall, plus MP2's change on going to x2c-QZVPPall with added diffuse functions. Hf to Hg instead have cc-pwCVTZ-PP and cc-pwCVQZ-PP, with core potentials. The valence is correlated, with any shells just under it, and the rest is frozen. It isn't extrapolated to a complete basis.", "thermal_terms": "An ideal gas at 1 bar, of rigid rotors with PBE0-D3(BJ)'s unscaled harmonic vibrations. The entropy of modes under about 100 cm⁻¹ is damped by Grimme's formula. Only one conformer counts, so entropies and free energies of floppy molecules are rough. All the methods share these terms, and the spin–orbit shift.", "charges_and_bond_orders": "Intrinsic charges and spin populations come from the DFT code's own form of intrinsic atomic orbitals, and bond orders are Wiberg–Mayer indices in similar orbitals.", "spin_orbit_coupling": "Only degenerate radicals' first-order lowering is counted, from their PBE0 orbitals, or for a free atom from the DFT code's built-in PBE atom."}, "check_against_measurements": "This reaction counts as unchecked, as the check had too few cases like it. On 36 measured main-group bond enthalpies (nearly all to H, halogens or alkyls, and none of them to Ga or In), ωB97M-V is off by a mean of 10 kJ/mol (3.1%), and passes the marks that were set beforehand.", "check_of_the_search": "Of 139 random reactions that were searched again, with 2.5 times the effort and other random starts, 0 of 263 species and 2 of 32 saddles came out over 4 kJ/mol lower. The largest fall in a barrier was 41 kJ/mol (13%). The reaction enthalpies moved by a mean of 0.1 kJ/mol (0.04%). That leaves out 1 whose repeat hadn't ended.", "products_less_reactants": {"enthalpy_at_298_K_kJ_per_mol": {"ωB97M-V": 535.8, "PBE0-D3(BJ)": 519.9, "r²SCAN-D4": 511.9, "ωB97M(2)": 534.4, "CCSD(T)": 533.5}, "agreement": "The 5 values agree on its sign. They span 24 kJ/mol, or 4% of ωB97M-V's.", "its_parts_kJ_per_mol": {"ωB97M-V electronic energy": 547.8, "spin–orbit shift": -0.5, "PBE0-D3(BJ) zero-point energy": -13.7, "heating to 298 K": 2.3}, "PBE0-D3(BJ)_entropy_at_298_K_J_per_mol_K": 157, "ωB97M-V_Gibbs_energy_at_1_bar_kJ_per_mol": {"298 K": 489, "500 K": 456, "700 K": 422}, "D3(BJ)_dispersion's_part_of_PBE0's_value_kJ_per_mol": 5.4}, "the_broken_bond_in_PBE0-D3(BJ)": {"ligand": "NCO", "distances_Å": {"Si–N": 1.665}, "bond_order": 0.79, "relaxed_force_constant_N_per_m": 457, "ligand's_intrinsic_charge_e": -0.42, "ligand's_Bader_charge_e": -0.8, "electronic_energy_to_part_the_unrelaxed_fragments_kJ_per_mol": 536, "their_relaxation_afterwards_kJ_per_mol": {"the rest": -1, "the ligand": -4}}, "ceilings_on_the_rate": {"method": "A rough ceiling, as no path was searched: the equilibrium constant, times the rate at which the two products would rejoin if every collision of hard spheres 5 Å across did so, and at most kT/h. A barrier to rejoining, a change of spin or the need to line up makes the real rate lower, perhaps by powers of ten. It's the forward rate alone, in the high-pressure limit, so a small molecule at a reactor's pressure can be far slower, and a surface far faster. The rates aren't checked against measurements, and an error of 10 kJ/mol changes one 8-fold at 300 °C. The methods share their entropies, whose error can be tenfold too, and isn't in the spread.", "200 °C": {"log10_of_the_rate_per_s": {"ωB97M-V": -40.9, "PBE0-D3(BJ)": -39.2, "r²SCAN-D4": -38.3, "ωB97M(2)": -40.8, "CCSD(T)": -40.7}, "spread_across_methods_in_powers_of_ten": 2.6, "in_ωB97M-V": {"set_by": "the products' parting", "ΔH_kJ_per_mol": 535, "log10_of_the_prefactor_of_exp(−ΔH/RT)_per_s": 18.1}}, "300 °C": {"log10_of_the_rate_per_s": {"ωB97M-V": -30.6, "PBE0-D3(BJ)": -29.1, "r²SCAN-D4": -28.4, "ωB97M(2)": -30.5, "CCSD(T)": -30.4}, "spread_across_methods_in_powers_of_ten": 2.2, "in_ωB97M-V": {"set_by": "the products' parting", "ΔH_kJ_per_mol": 534, "log10_of_the_prefactor_of_exp(−ΔH/RT)_per_s": 18.1}}, "400 °C": {"log10_of_the_rate_per_s": {"ωB97M-V": -23.3, "PBE0-D3(BJ)": -22.1, "r²SCAN-D4": -21.5, "ωB97M(2)": -23.2, "CCSD(T)": -23.1}, "spread_across_methods_in_powers_of_ten": 1.9, "in_ωB97M-V": {"set_by": "the products' parting", "ΔH_kJ_per_mol": 534, "log10_of_the_prefactor_of_exp(−ΔH/RT)_per_s": 18.1}}}, "species": [{"species": "SiF3(NCO)", "name": "trifluoro(isocyanato)silane", "formula": "CF3NOSi", "spin": "singlet", "starts_relaxed": {"by the learned potential": 24, "by DFT, until clearly higher": 3}, "in_PBE0-D3(BJ)": {"bonds_to_the_centre": [{"ligand": "F", "count": 3, "distances_Å": {"Si–F": 1.564}, "bond_order": 0.69, "relaxed_force_constant_N_per_m": 615, "ligand's_intrinsic_charge_e": -0.54}, {"ligand": "NCO", "count": 1, "distances_Å": {"Si–N": 1.665}, "bond_order": 0.79, "relaxed_force_constant_N_per_m": 457, "ligand's_intrinsic_charge_e": -0.42}], "angles_degrees": {"F–Si–F": [108, 109], "F–Si–N": [110, 111]}, "centre's_charge_e": {"intrinsic": 2.05, "Bader": 3.32}, "dipole_moment_D": 0.21, "highest_filled_level_eV": -9.92, "orbital_gap_eV": 9.4, "zero_point_energy_kJ_per_mol": 62.6, "entropy_at_298_K_J_per_mol_K": 358, "strongest_harmonic_infrared_bands_[cm⁻¹,km/mol]": [[369, 76], [890, 306], [1008, 415], [1556, 90], [2439, 1487]], "atoms_Å": "Si 0.000 0.000 0.000; F -0.126 -1.272 -0.902; F -1.373 0.753 -0.008; F 0.305 -0.457 1.467; O 2.764 2.739 -0.780; C 1.996 1.882 -0.665; N 1.215 0.978 -0.583"}}, {"species": "SiF3", "name": "silicon trifluoride", "formula": "F3Si", "spin": "doublet", "⟨S²⟩_in_ωB97M-V": 0.751, "starts_relaxed": {"by the learned potential": 16, "by DFT, until clearly higher": 3}, "in_PBE0-D3(BJ)": {"bonds_to_the_centre": [{"ligand": "F", "count": 3, "distances_Å": {"Si–F": 1.581}, "bond_order": 0.73, "relaxed_force_constant_N_per_m": 555, "ligand's_intrinsic_charge_e": -0.54}], "angles_degrees": {"F–Si–F": [108]}, "centre's_charge_e": {"intrinsic": 1.63, "Bader": 2.55}, "centre's_intrinsic_spin_population": 0.83, "dipole_moment_D": 1.11, "highest_filled_level_eV": -7.92, "orbital_gap_eV": 4.48, "zero_point_energy_kJ_per_mol": 22.1, "entropy_at_298_K_J_per_mol_K": 283, "strongest_harmonic_infrared_bands_[cm⁻¹,km/mol]": [[282, 20], [399, 58], [826, 75], [954, 371]], "atoms_Å": "Si 0.000 0.000 0.000; F -1.015 0.765 0.940; F -0.079 0.652 -1.438; F 1.459 0.234 0.562"}}, {"species": "NCO", "name": "the neutral radical of the isocyanato ligand", "formula": "CNO", "smiles": "[N]=C=O", "spin": "doublet", "⟨S²⟩_in_ωB97M-V": 0.764}], "run_times": ["search over shapes, conformers and spins, with the learned potential OrbMol-v2, 3 runs (3 to 7 atoms): 10 to 37 s each on 4 vCPUs (AMD EPYC).", "PBE0-D3(BJ) relaxations and vibrations, in the DFT code, 3 runs (3 to 7 atoms): 34 to 141 s each on 4 vCPUs (AMD EPYC, Intel Xeon).", "single points in four functionals, with PBE0's charges and bond orders, in the DFT code, 3 runs (3 to 7 atoms): 13 to 64 s each on 4 vCPUs (AMD EPYC).", "CCSD(T) in a triple-zeta basis, and MP2 in a quadruple-zeta one, in the DFT code (7 atoms): 39 s on 8 vCPUs (AMD EPYC).", "CCSD(T) in a triple-zeta basis, and MP2 in a quadruple-zeta one, in the DFT code, 2 runs (3 to 4 atoms): 16 to 20 s each on 4 vCPUs (AMD EPYC).", "PBE0-D3(BJ) single points of the two unrelaxed fragments, in the DFT code (3 atoms): 9 s on 4 vCPUs (AMD EPYC)."]}